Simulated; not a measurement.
{"formula": "Mn2NiAl", "space_group": "I-4m2", "property": "magnetocrystalline anisotropy and orbital moments", "method": {"name": "r²SCAN with spin–orbit coupling, in the projected form, by second variation, summed by tetrahedra", "program": "dft", "known_error": "On 20 ferromagnetic metals in our tests, given their measured structures and orders, it had the measured easy direction for 16 and the anisotropy constant within a factor of two for 10, but another order can reverse its sign. r²SCAN has no unique form for spins that can tilt. On 60 random magnets with small cells, in the DFT code but with smearing, older PAW data and coarser k-meshes, the spin–orbit part in its multicollinear form, which we trust less, differed from the projected form's by a median of 21%, and had the other sign for 6. In the projected form, second variation came within 10% of self-consistent runs for 56 of the 58 of those that had both."}, "notes": ["In the calculated order, spins are opposed in all of the Mn1–Mn2 pairs at 2.57 Å. An element's sites are numbered as they come in the structure. The real crystal's pattern can be another.", "The anisotropy is for 0 K, and includes the dipolar energy. We haven't tested the orbital moments against measurements.", "The remaining notes are on the crystal's structure and ground state.", "r²SCAN can give a metal moments that are too large, or that the real one lacks, and can choose the wrong order.", "r²SCAN's large moments on Mn made several metals' volumes over 5% too large in our tests."], "values": {"anisotropy_constant_MJ_per_m3": 0.52, "anisotropy_energy_meV_per_magnetic_atom": 0.082, "easy_axis": "c", "direction_is_clear_of_the_k_point_error": true, "spin_magnetisation_T": 0.2, "orbital_moments_μB": {"spins along c": {"Mn1": 0.017, "Mn2": 0.018, "Ni": 0.027}, "spins along a": {"Mn1": 0.016, "Mn2": 0.013, "Ni": 0.016}}}, "structure": {"cell": {"a": 3.851, "c": 6.821}, "sites": [["Mn", "2a", 0, 0, 0], ["Mn", "2c", 0, 0.5, 0.25], ["Ni", "2b", 0, 0, 0.5], ["Al", "2d", 0, 0.5, 0.75]], "relaxed_in": "r²SCAN", "starting_structure": "a calculated one from the Alexandria database"}, "ground_state": {"method": "r²SCAN", "program": "dft", "energy_above_hull_meV_per_atom": 31, "magnetic_order": "ferrimagnetic"}, "notes_on_the_results": {"notes": ["Spin–orbit coupling is added to the collinear state by second variation. In r²SCAN the spin moments within atomic spheres are Mn1 −3.06, Mn2 3.53, Ni 0.34 μB. The magnetic atoms are taken to be those of Mn1 and Mn2.", "The easy axis is c. Spins at right angles to it, along a, cost 0.082 meV per magnetic atom more, so K = 0.52 MJ/m³, to within about 0.04 from the k-points and how they are summed.", "In meV per magnetic atom, the energy along a less that along c is made of +0.098 from spin–orbit coupling in second variation with smearing, +0.002 from removing the smearing and −0.019 from the dipolar fields between the atoms (without a sample's shape). Half the change in each element's spin–orbit energy is Mn +0.131, Ni −0.033, Al +0.000. That splits what two elements cause together equally between them, and would add up to the first part if second order were exact.", "Orbital moments are means over a site's atoms, projected on orthogonalised (Löwdin) atomic orbitals, in second variation, and positive where parallel to the atom's spin.", "The anisotropy field 2|K|/M would be 6.5 T and the hardness 4.04, but no field, magnetic hardness or energy product is given as a value where μ₀M is under 0.2 T.", "The dipolar part is summed over the spin density of the run without spin–orbit coupling. It leaves out each atom's field on itself, taking an atom to be all the points that lie nearest to it. With touching spheres as the atoms, it would be −0.017 meV per magnetic atom, in place of −0.019.", "In its projected form, r²SCAN sees the spin density only along the direction that is being tested, so a tilt of the spins away from that direction has no exchange field.", "The finest k-mesh has 6,912 points. The directions' energies are summed on it by tetrahedra, which have no smearing but converge more slowly with the k-mesh. The density, the spin and orbital moments and the elements' shares have a Gaussian smearing of 0.1 eV. The PAW data and the cutoff, of 528 eV, are the defaults of the DFT code.", "The remaining notes are on the crystal's structure and ground state.", "The crystal lies 31 meV per atom above another structure of this formula, one from our own calculations in space group P4/nmm."]}, "run_times": {"this_property": ["r²SCAN single point (4 atoms, 864 k-points, spin-polarised): 25 s on 4 vCPUs (Intel Xeon).", "NumPy and SciPy, dipolar sum over the spin density: 3 s on 4 vCPUs (Intel Xeon).", "r²SCAN single point with force-theorem magnetic anisotropy, continued from the converged state (4 atoms, 864 k-points, 6,912-point k-mesh for the non-self-consistent bands, spin-polarised): 2.9 min on 4 vCPUs (Intel Xeon).", "Together these used 14 vCPU-minutes."]}}